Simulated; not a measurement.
{"formula": "TiTa3Mo", "space_group": "Cm", "property": "electric field gradients and quadrupole couplings", "method": {"name": "r²SCAN", "program": "dft", "known_error": "In our tests on 74 crystals, 83 quadrupole couplings of various elements lay typically 10% from the measured ones, and within 25% four times in five, though small ones can be far off."}, "notes": ["The gradients are for atoms at rest. Vzz is the tensor's principal value of largest size. A coupling is the size of eQVzz/h, for the isotope's tabulated quadrupole moment Q (Stone, IAEA, INDC(NDS)-0833, 2021). A site's number counts its element's sites in the structure's order.", "Spin–orbit coupling is left out, which can move the gradients at and beside Ta. In our tests it moved some heavy elements' by next to nothing, and Bi's in Bi₂Se₃ by over half."], "caution": "Some of these results are doubtful; see the notes after them.", "structure": {"cell": {"a": 13.46, "b": 4.543, "c": 2.852, "beta": 97.88}, "sites": [["Ti", "2a", 0, 0, 0], ["Ta", "2a", 0.1939, 0, 0.7117], ["Ta", "2a", 0.4022, 0, 0.5301], ["Ta", "2a", 0.7955, 0, 0.1602], ["Mo", "2a", 0.5974, 0, 0.3554]], "relaxed_in": "r²SCAN", "starting_structure": "a calculated one from the Alexandria database"}, "values": {"sites": {"Ti": {"Vzz_1e21_V_per_m2": -1.05, "asymmetry": 0.49, "Vzz_axis": "along b", "isotope": "49Ti", "quadrupole_coupling_size_MHz": 6.26, "highest_NQR_line_MHz": 1.31}, "Ta1": {"Vzz_1e21_V_per_m2": 3.94, "asymmetry": 0.06, "isotope": "181Ta", "quadrupole_coupling_size_MHz": 302, "highest_NQR_line_MHz": 64.7}, "Ta2": {"Vzz_1e21_V_per_m2": -6.63, "asymmetry": 0.1, "isotope": "181Ta", "quadrupole_coupling_size_MHz": 508, "highest_NQR_line_MHz": 109}, "Ta3": {"Vzz_1e21_V_per_m2": 1.59, "asymmetry": 0.55, "isotope": "181Ta", "quadrupole_coupling_size_MHz": 122, "highest_NQR_line_MHz": 25.3}, "Mo": {"Vzz_1e21_V_per_m2": 1.84, "asymmetry": 0.98, "isotope": "95Mo", "quadrupole_coupling_size_MHz": 0.979, "highest_NQR_line_MHz": 0.26}}}, "ground_state": {"method": "r²SCAN", "program": "dft", "energy_above_hull_meV_per_atom": 60, "magnetic_order": "none"}, "notes_on_the_results": {"notes": ["At Ta1, Ta2, Ta3 and Mo, a coarser mesh of k-points may change the gradient by up to a quarter, or by 0.04 × 10²¹ V/m² where it is small.", "Where the asymmetry is near 1, Vzz's sign and axis say little."]}, "run_times": {"this_property": ["r²SCAN single point with electric field gradients, 2 runs (5 atoms): 15 s (2,304 k-points) and 39 s (4,752 k-points) on 16 vCPUs (AMD EPYC)."]}}